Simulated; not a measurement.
{"series": "Ions by the loss of H from SbHBrₙ, in the gas", "what_changes": "the number of Br ligands, n", "about": "These values are gathered from the members' own records, and the series may have further members that aren't given here. A pair of members is compared in the methods that have both. The methods disagree on it if two put it in opposite orders, each by more than any stated margin, and it's otherwise too close to tell if one is within that margin. Signs are counted likewise. A percentage is null where the mean size is within the margin. Agreement between methods doesn't show that they're right.", "quantities": [{"quantity": "the threshold at 0 K of dissociative attachment, with the electron on what is lost, in eV", "methods_and_checks": ["A threshold is the least energy that an electron has to bring for the parts at rest, with no barrier or resonance calculated, and a negative one means that the step gives out energy. Single points in PySCF, in a triple-zeta basis with diffuse functions (quadruple zeta for CCSD(T)), on ωB97X-D3(BJ) structures, with a shared spin–orbit shift and, unless the value is vertical, zero-point energy. A member may never have been made. Each ion has the lowest form that any start reached. Other isomers weren't searched for, and may lie lower. Thresholds of attachment aren't checked against measurements."], "members": [{"member": "e⁻ + SbH → Sb + H⁻", "ωB97M-V": 1.76, "PBE0-D3(BJ)": 1.88, "r²SCAN-D4": 1.85, "B2GP-PLYP-D3(BJ)": 1.9, "CCSD(T)": 1.69}, {"member": "e⁻ + SbHBr → SbBr + H⁻", "ωB97M-V": 1.75, "PBE0-D3(BJ)": 1.85, "r²SCAN-D4": 1.79, "B2GP-PLYP-D3(BJ)": 1.9, "CCSD(T)": 1.75}, {"member": "e⁻ + SbHBr2 → SbBr2 + H⁻", "ωB97M-V": 1.78, "PBE0-D3(BJ)": 1.88, "r²SCAN-D4": 1.8, "B2GP-PLYP-D3(BJ)": 1.96, "CCSD(T)": 1.85}], "agreement": {"margin": 0.05, "all methods": {"on_each_member's_sign": {"agree": 3, "disagree": 0}, "on_each_pair's_order": {"agree": 0, "disagree": 1, "too_close_to_tell": 2}}, "PBE0-D3(BJ) against ωB97M-V": {"on_each_member's_sign": {"agree": 3, "disagree": 0}, "on_each_pair's_order": {"agree": 0, "disagree": 0, "too_close_to_tell": 3}, "mean_difference": 0.107, "mean_absolute_difference_as_percent_of_the_mean_size": 6.0, "mean_absolute_difference_in_changes_between_members_as_percent_of_their_mean_size": null}, "r²SCAN-D4 against ωB97M-V": {"on_each_member's_sign": {"agree": 3, "disagree": 0}, "on_each_pair's_order": {"agree": 0, "disagree": 0, "too_close_to_tell": 3}, "mean_difference": 0.05, "mean_absolute_difference_as_percent_of_the_mean_size": 2.8, "mean_absolute_difference_in_changes_between_members_as_percent_of_their_mean_size": null}, "B2GP-PLYP-D3(BJ) against ωB97M-V": {"on_each_member's_sign": {"agree": 3, "disagree": 0}, "on_each_pair's_order": {"agree": 0, "disagree": 0, "too_close_to_tell": 3}, "mean_difference": 0.157, "mean_absolute_difference_as_percent_of_the_mean_size": 8.9, "mean_absolute_difference_in_changes_between_members_as_percent_of_their_mean_size": null}, "CCSD(T) against ωB97M-V": {"on_each_member's_sign": {"agree": 3, "disagree": 0}, "on_each_pair's_order": {"agree": 0, "disagree": 0, "too_close_to_tell": 3}, "mean_difference": 0.0, "mean_absolute_difference_as_percent_of_the_mean_size": 2.6, "mean_absolute_difference_in_changes_between_members_as_percent_of_their_mean_size": null}}}, {"quantity": "the threshold at 0 K of dissociative ionisation, in eV", "methods_and_checks": ["A threshold is the least energy that an electron has to bring for the parts at rest, with no barrier or resonance calculated, and a negative one means that the step gives out energy. Single points in PySCF, in a triple-zeta basis with diffuse functions (quadruple zeta for CCSD(T)), on ωB97X-D3(BJ) structures, with a shared spin–orbit shift and, unless the value is vertical, zero-point energy. A member may never have been made. Each ion has the lowest form that any start reached. Other isomers weren't searched for, and may lie lower. The check that follows covers only the members that are marked as within it. On 16 measured thresholds of dissociative ionisation (of halomethanes, three hydrides and three carbonyls), ωB97M-V is off by a mean of 0.25 eV (2.1%), which passes the limit of 3% that was set beforehand, as do its trends."], "members": [{"member": "e⁻ + SbH → Sb⁺ + H + 2 e⁻", "note": "One determinant may give only part of the spin–orbit lowering of the free Sb⁺, so thresholds that produce it may be too high.", "ωB97M-V": 11.1, "PBE0-D3(BJ)": 11.2, "r²SCAN-D4": 11.4, "B2GP-PLYP-D3(BJ)": 11.02, "CCSD(T)": 11.12}, {"member": "e⁻ + SbHBr → SbBr⁺ + H + 2 e⁻", "ωB97M-V": 10.73, "PBE0-D3(BJ)": 10.69, "r²SCAN-D4": 10.77, "B2GP-PLYP-D3(BJ)": 10.59, "CCSD(T)": 10.7}, {"member": "e⁻ + SbHBr2 → SbBr2⁺ + H + 2 e⁻", "ωB97M-V": 10.69, "PBE0-D3(BJ)": 10.57, "r²SCAN-D4": 10.58, "B2GP-PLYP-D3(BJ)": 10.52, "CCSD(T)": 10.65}], "agreement": {"margin": 0.05, "all methods": {"on_each_member's_sign": {"agree": 3, "disagree": 0}, "on_each_pair's_order": {"agree": 2, "disagree": 0, "too_close_to_tell": 1}}, "PBE0-D3(BJ) against ωB97M-V": {"on_each_member's_sign": {"agree": 3, "disagree": 0}, "on_each_pair's_order": {"agree": 2, "disagree": 0, "too_close_to_tell": 1}, "mean_difference": -0.02, "mean_absolute_difference_as_percent_of_the_mean_size": 0.8, "mean_absolute_difference_in_changes_between_members_as_percent_of_their_mean_size": 53.7}, "r²SCAN-D4 against ωB97M-V": {"on_each_member's_sign": {"agree": 3, "disagree": 0}, "on_each_pair's_order": {"agree": 2, "disagree": 0, "too_close_to_tell": 1}, "mean_difference": 0.0767, "mean_absolute_difference_as_percent_of_the_mean_size": 1.4, "mean_absolute_difference_in_changes_between_members_as_percent_of_their_mean_size": 100.0}, "B2GP-PLYP-D3(BJ) against ωB97M-V": {"on_each_member's_sign": {"agree": 3, "disagree": 0}, "on_each_pair's_order": {"agree": 2, "disagree": 0, "too_close_to_tell": 1}, "mean_difference": -0.13, "mean_absolute_difference_as_percent_of_the_mean_size": 1.2, "mean_absolute_difference_in_changes_between_members_as_percent_of_their_mean_size": 22.0}, "CCSD(T) against ωB97M-V": {"on_each_member's_sign": {"agree": 3, "disagree": 0}, "on_each_pair's_order": {"agree": 2, "disagree": 0, "too_close_to_tell": 1}, "mean_difference": -0.0167, "mean_absolute_difference_as_percent_of_the_mean_size": 0.3, "mean_absolute_difference_in_changes_between_members_as_percent_of_their_mean_size": 14.6}}}, {"quantity": "the threshold at 0 K of dissociative attachment, with the electron on what remains, in eV", "methods_and_checks": ["A threshold is the least energy that an electron has to bring for the parts at rest, with no barrier or resonance calculated, and a negative one means that the step gives out energy. Single points in PySCF, in a triple-zeta basis with diffuse functions (quadruple zeta for CCSD(T)), on ωB97X-D3(BJ) structures, with a shared spin–orbit shift and, unless the value is vertical, zero-point energy. A member may never have been made. Each ion has the lowest form that any start reached. Other isomers weren't searched for, and may lie lower. Thresholds of attachment aren't checked against measurements."], "members": [{"member": "e⁻ + SbH → Sb⁻ + H", "ωB97M-V": 1.45, "PBE0-D3(BJ)": 1.41, "r²SCAN-D4": 1.45, "B2GP-PLYP-D3(BJ)": 1.44, "CCSD(T)": 1.43}, {"member": "e⁻ + SbHBr → SbBr⁻ + H", "ωB97M-V": 0.89, "PBE0-D3(BJ)": 0.89, "r²SCAN-D4": 0.96, "B2GP-PLYP-D3(BJ)": 0.89, "CCSD(T)": 0.88}, {"member": "e⁻ + SbHBr2 → SbBr2⁻ + H", "note": "The methods disagree on the spin of SbBr2⁻: the singlet is lower in ωB97M-V, by up to 0.03 eV. The relaxed SbBr2⁻ is taken as the triplet in every method.", "ωB97M-V": 0.59, "PBE0-D3(BJ)": 0.49, "r²SCAN-D4": 0.49, "B2GP-PLYP-D3(BJ)": 0.52, "CCSD(T)": 0.58}], "agreement": {"margin": 0.05, "all methods": {"on_each_member's_sign": {"agree": 3, "disagree": 0}, "on_each_pair's_order": {"agree": 3, "disagree": 0}}, "PBE0-D3(BJ) against ωB97M-V": {"on_each_member's_sign": {"agree": 3, "disagree": 0}, "on_each_pair's_order": {"agree": 3, "disagree": 0}, "mean_difference": -0.0467, "mean_absolute_difference_as_percent_of_the_mean_size": 4.8, "mean_absolute_difference_in_changes_between_members_as_percent_of_their_mean_size": 11.6}, "r²SCAN-D4 against ωB97M-V": {"on_each_member's_sign": {"agree": 3, "disagree": 0}, "on_each_pair's_order": {"agree": 3, "disagree": 0}, "mean_difference": -0.01, "mean_absolute_difference_as_percent_of_the_mean_size": 5.8, "mean_absolute_difference_in_changes_between_members_as_percent_of_their_mean_size": 19.8}, "B2GP-PLYP-D3(BJ) against ωB97M-V": {"on_each_member's_sign": {"agree": 3, "disagree": 0}, "on_each_pair's_order": {"agree": 3, "disagree": 0}, "mean_difference": -0.0267, "mean_absolute_difference_as_percent_of_the_mean_size": 2.7, "mean_absolute_difference_in_changes_between_members_as_percent_of_their_mean_size": 8.1}, "CCSD(T) against ωB97M-V": {"on_each_member's_sign": {"agree": 3, "disagree": 0}, "on_each_pair's_order": {"agree": 3, "disagree": 0}, "mean_difference": -0.0133, "mean_absolute_difference_as_percent_of_the_mean_size": 1.4, "mean_absolute_difference_in_changes_between_members_as_percent_of_their_mean_size": 1.2}}}]}